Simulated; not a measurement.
{"formula": "AgNiO2", "space_group": "R-3m", "property": "surface energy and work function", "of": {"face": "(1 0 -1 1)", "terminations": ["Ag, with O at 0.29 Å beneath it as cut", "O, with Ni at 0.97 Å beneath it as cut"]}, "method": {"name": "r²SCAN on a slab", "program": "dft", "known_error": "In our r²SCAN tests on four faces of Fe and Ni, work functions were 0.25 to 1.0 eV too low, and Fe's mean surface energy matched measurement; other magnets' are untested."}, "notes": ["The slab was started in the crystal's magnetic order, and no other was tried at the face.", "The surface stress is rough: in our test on one face of a metal, it went from 0.8 to 1.9 N/m with the mesh and the thickness.", "The moments are sizes, for each element's outermost atoms, however deep those lie. Each is within a sphere whose radius is about 0.4 of its atom's shortest bond, so a change in that bond at the face changes the value by that alone.", "The cut breaks 11.1 Ag–Ag (2.92 Å), 11.1 Ni–O (1.95 Å) and 5.5 Ag–O (2.08 Å) bonds per nm², for the two new faces together.", "The slab's two sides differ, so its energy and stress are their means, and any pair of numbers is in the order of the terminations.", "The slab's atoms weren't shaken in DFT, so any distortion that orders the orbitals at the face may have been missed. In our tests with a U on six faces whose ions have a choice of orbitals, shaking lowered two surface energies, by 12 and 23%.", "The slab is bare and stoichiometric. A learned potential (PET-OMat) chose its cut and starting positions, from which r²SCAN relaxed it, with its middle held. A reconstruction may have been missed, and no other thickness was tried.", "The remaining notes are on the crystal's structure and ground state.", "Without a U, r²SCAN can turn an insulating oxide or halide with moments into a metal.", "r²SCAN can give a metal moments that are too large, or that the real one lacks, and can choose the wrong order."], "caution": "Some of these results are doubtful; see the notes after them.", "values": {"mean_surface_energy_J_per_m2": 1.47, "work_function_eV": [4.77, 6.88], "mean_tensile_surface_stress_averaged_over_directions_N_per_m": 2.4, "outer_atoms_move_out_from_slab_middle_A": [{"Ag": -0.12}, {"O": -0.15}], "moment_within_spheres_of_topmost_atoms_μB": [{"Ni": 0.89}, {"Ni": 0.88}], "their_moment_within_spheres_in_the_crystal_μB": [{"Ni": 0.98}, {"Ni": 0.98}]}, "structure": {"cell": {"a": 2.923, "c": 18.343}, "sites": [["Ag", "3a", 0, 0, 0], ["Ni", "3b", 0, 0, 0.5], ["O", "6c", 0, 0, 0.1135]], "relaxed_in": "r²SCAN", "starting_structure": "a measured one from the Crystallography Open Database", "slab": {"atoms": 20, "thickness_A": 12.5, "surface_cell": {"a": 2.92, "b": 6.34, "gamma": 103.3}}}, "ground_state": {"method": "r²SCAN", "program": "dft", "energy_above_hull_meV_per_atom": 0, "magnetic_order": "ferromagnetic", "kind_of_order_is_decided_in_this_method": false}, "notes_on_the_results": {"notes": ["In r²SCAN+U (U = 2.4 eV on Ni) the crystal is a metal. Here it's relaxed and cut without the U, which our slabs keep only for closed shells, or for magnets with a clear gap. The slab's d or f electrons may still have settled in other orbitals than the crystal's, which isn't checked directly.", "Another cut of this face gives 1.47 J/m², as the mean of its two sides.", "Another cut of this face gives 1.43 J/m².", "The remaining notes are on the crystal's structure and ground state.", "The magnetic order is undecided, since the lowest states are too close to rank with confidence.", "The Ni ions lie on a symmetry axis and, by a rough count from the net moment, may have their d level partly filled, and no run started from a Jahn–Teller distortion that alternates from ion to ion. So r²SCAN could have missed a gap that needs such a distortion, or an order of the orbitals or charges."]}, "run_times": {"this_property": ["The learned potential PET-OMat, first guess at the structure, which DFT may not use (4 atoms): 7 s on 4 vCPUs (Intel Xeon).", "The learned potential PET-OMat, screening and relaxations of candidate slabs, 3 runs (at most 96 atoms): from 51 s (1 face) to 2.6 min (12 faces) on 16 vCPUs (AMD EPYC), summing to 4.5 min.", "r²SCAN relaxation in a fixed cell, 6 runs (spin-polarised, cell with vacuum): from 66 s (12 atoms, 169 k-points, 5 steps) to 5.7 min (40 atoms, 42 k-points, 7 steps) on 16 vCPUs (AMD EPYC), summing to 15 min.", "r²SCAN single point, 8 runs (spin-polarised): from 36 s (20 atoms, 171 k-points, cell with vacuum) to 5.4 min (40 atoms, 90 k-points, cell with vacuum) on 16 vCPUs (AMD EPYC), summing to 16 min.", "r²SCAN single point, 3 runs (4 atoms, spin-polarised): from 52 s (3,971 k-points) to 1.9 min (4,617 k-points) on 4 vCPUs (AMD EPYC), summing to 4.6 min.", "Together these used 9.8 vCPU-hours.", "These runs were for 6 cuts of its faces together."]}}